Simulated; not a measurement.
{"property": "adsorption energy", "adsorbate": "NMe3", "adsorbate_name": "trimethylamine", "adsorbate_formula": "C3H9N", "surface": "bare Rh(111)", "series": ["Adsorption of ammonia and the methylamines on bare Rh(111), changing the number of methyl groups", "Adsorption of NMe3 on the close-packed faces of bare metals, changing the metal"], "definition": "The energy of the slab with one adsorbate, less those of the relaxed clean slab and the free adsorbate, so that a negative one means binding. It has no zero-point, thermal or spin–orbit term.", "method": "Plane-wave PAW DFT, with a dipole correction and Gaussian smearing of 0.2 eV, extrapolated to none. r²SCAN+rVV10 relaxed the slabs at a cutoff of 570 eV with a shifted 2×2 mesh, and their energies are single points with a Γ-centred 3×3 mesh. rev-vdW-DF2 and vdW-DF2 each relaxed the lowest structure and its references again, with no search of its own (so a looser form may be lower in it) and with the slab scaled to its own lattice, at 510 eV (570 for vdW-DF2). The free adsorbate is in a box, at Γ with 0.01 eV of smearing, relaxed from a conformer that the learned potential OrbMol chose. The DFT code's cutoffs are the middle of a smooth edge, and its single points have its search for lower electronic states. The slab's runs have no spin, though r²SCAN+rVV10 would lower the clean one's free energy at this smearing by 0.10 eV by making it magnetic, which is probably an artefact.", "slab": "The slab was cut from the bulk crystal, with 4 atomic layers. The lowest 2 are held at the bulk's places. Its cell has 64 Rh, and one adsorbate on one side, which is 1.01 per nm².", "search": "The learned potential PET-MAD with D3 and another learned potential proposed poses from 240 starts and 48 further moves. DFT took a few steps in 3 trials, and went on to relax 2. The search was for the whole molecule, and didn't look for its reactions, whose products may lie much lower. Starts were put in contact, so a barrier may lie between the gas and a structure here.", "known_errors": "Against 16 measured energies of NH₃ and small organic molecules on Cu, Ag, Au and Pt, r²SCAN+rVV10 failed our check. It missed them by 0.22 eV on average (31% of their mean), always binding too strongly, and changes between like cases by 0.22 eV (42%). The other methods' errors in the energies were 11% in rev-vdW-DF2, 34% in vdW-DF2 and 55% in RPBE (4 cases). Against the RPA on its own structures, on Cu, Ru, Mo and TiN, r²SCAN+rVV10 bound molecules more strongly by 0.42 eV on average (44%, in 38 cases), and atoms and radicals by 0.45 eV (12%, in 17). rev-vdW-DF2 did so by 21% and 13%. In 70 random cases, two searches that were at least as thorough as this one differed by over 0.05 eV in five (by up to 1.2 eV, or about 50%), and in a sixth only one of them found a minimum with the molecule whole. So a lower structure is missed in a few per cent or more. In 25 cases, 1.3 to 2 times the area moved the energy by 0.02 eV on average (1%), and 0.19 at most. On ten metallic faces two more held layers moved CO's and O's energies by 0.06 eV on average (2%), and by 0.13 at most.", "adsorption_energy_eV": {"r²SCAN+rVV10": -1.59, "rev-vdW-DF2": -1.33, "vdW-DF2": -0.99}, "agreement": "The 3 functionals agree on the sign. They span 0.60 eV, or 38% of r²SCAN+rVV10's value.", "log10_of_the_desorption_rate_per_s": {"about": "Only an estimate, which takes the binding energy for the barrier. Its prefactor of 1e16 per second is assumed, and could be off by two or three powers of ten. Each 0.1 eV of error in the energy is about another, and r²SCAN+rVV10 mostly binds too strongly, so the true rate is probably higher, and may lie outside the range. A reaction may come first.", "150 °C": {"r²SCAN+rVV10": -3, "range_over_the_functionals": [-3, 4]}, "300 °C": {"r²SCAN+rVV10": 2, "range_over_the_functionals": [2, 7]}}, "in_r²SCAN+rVV10": {"geometry": {"about": "A bond here is a distance within 0.4 Å of the sum of two covalent radii, or 0.3 Å with H.", "binding": "Its N is bonded to 1 Rh of the surface.", "bonds_to_the_surface": {"adsorbate N (which had bonds to 3 C) to surface Rh": {"ang": [2.2], "bond_index_ICOBI": [0.33]}}, "height_of_its_lowest_N_over_the_outermost_Rh_ang": 2.36, "its_most_changed_bonds_free_and_adsorbed_ang": {"C–N": [[1.449, 1.478], [1.449, 1.478], [1.45, 1.478]]}, "angles_free_and_adsorbed_deg": {"at its bonded N": [[110.8, 110.8, 110.8], [108.1, 108.1, 108.1]]}, "largest_move_in_the_slab_but_for_H_ang": {"Rh": 0.17}, "shortest_distance_to_its_periodic_images_ang": 6.52}, "parts_of_the_energy_eV": {"straining_the_slab": 0.12, "straining_the_adsorbate": 0.06, "joining_the_two_in_those_shapes": -1.77}, "rVV10's_term_within_the_whole_eV": -0.51, "bader_charges_e": {"net_on_the_adsorbate's_atoms": 0.14, "at_its_closest_bonds_before_and_after": {"adsorbate N (which had bonds to 3 C)": [-1.03, -0.99], "surface Rh": [-0.06, 0.11]}}, "dipole_of_the_free_adsorbate_debye": 0.49, "work_function_clean_and_covered_eV": [5.23, 3.97], "d_band_centre_of_the_clean_site_from_the_fermi_level_eV": {"Rh": -1.91}, "other_relaxed_structures": [{"binding": "Its H is near enough to the surface's Rh for a long or partial bond.", "closest_bonds": ["adsorbate H (which had bonds to 1 C) to surface Rh, 2.05 Å"], "energy_from_the_same_zero_eV": -0.98}], "structure": {"about": "In Å, from the slab's nearest atom, with z along the outward normal.", "cell_ang": [[10.714, 0.0, 0.0], [-5.357, 9.279, 0.0], [0.0, 0.0, 27.0]], "adsorbate": ["C -0.01 1.39 2.72", "N -0.01 0.00 2.20", "C 1.19 -0.68 2.72", "C -1.20 -0.69 2.72", "H 0.88 1.92 2.37", "H -0.90 1.91 2.37", "H -0.01 1.36 3.82", "H 1.21 -1.72 2.37", "H 1.17 -0.67 3.82", "H 2.09 -0.17 2.37", "H -2.10 -0.19 2.36", "H -1.19 -0.68 3.82", "H -1.21 -1.72 2.37"], "nearest_atoms_of_the_slab": ["Rh 0.00 0.00 0.00", "Rh -1.35 2.33 -0.18", "Rh -2.70 0.00 -0.18", "Rh 2.70 0.00 -0.18", "Rh 1.34 2.33 -0.18", "Rh -1.35 -2.33 -0.18", "Rh 1.35 -2.34 -0.18", "Rh 0.00 4.65 -0.17", "Rh -4.02 -2.32 -0.17", "Rh 4.02 -2.32 -0.17"]}}, "as_the_other_functionals_relaxed_it": {"rev-vdW-DF2": {"lattice_longer_by_percent": 0.6, "bond_from_its_N_to_Rh_ang": 2.23}, "vdW-DF2": {"lattice_longer_by_percent": 4.3, "bond_from_its_N_to_Rh_ang": 2.36}}, "orbital_levels_from_the_vacuum_eV": {"about": "An empty level within 1.2 eV of the vacuum is left out.", "r²SCAN+rVV10": {"free_adsorbate": {"highest_filled": -5.11}}}, "runs_below": "They are those on the slab with its adsorbate, and any that ran out of memory. The references' had like inputs, and are left out with their warnings. The first steps were stopped after six on purpose, which the DFT code can call a failure.", "run_times": ["relaxations with a learned potential, and not DFT (77 atoms): 14 s on one shared H100.", "search for poses with the learned potential PET-MAD-S 1.6.0 and D3 (77 atoms): 1,147 s on 16 vCPUs (AMD EPYC).", "r²SCAN+rVV10 first steps from several poses in the DFT code (77 atoms): 1,880 s on 8 vCPUs (Intel Xeon).", "r²SCAN+rVV10 relaxation (77 atoms): 262 s on 8 vCPUs (Intel Xeon).", "r²SCAN+rVV10 single point, 2 runs (77 atoms): 661 to 1,486 s each on 8 vCPUs (Intel Xeon).", "rev-vdW-DF2 relaxation (77 atoms): 276 s on 8 vCPUs (Intel Xeon).", "rev-vdW-DF2 single point (77 atoms): 148 s on 8 vCPUs (Intel Xeon).", "vdW-DF2 relaxation (77 atoms): 339 s on 8 vCPUs (AMD EPYC).", "vdW-DF2 single point (77 atoms): 193 s on 8 vCPUs (Intel Xeon)."]}